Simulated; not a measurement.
{"property": "how strain changes a hop's barrier", "host": "bixbyite In2O3", "formula": "In2O3", "defect": "S on a site of O paired with a vacancy of O", "symbol": "S_O–v_O", "method": "Plane-wave PAW DFT, in a supercell of 160 sites with one k-point away from Γ, Gaussian smearing of 0.01 eV and no symmetry, at 0 K and without vibrations, dispersion or spin–orbit coupling. The starts are the lowest form and the highest saddle of the lowest path for long-range travel that a search with elastic bands had found in r²SCAN, without strain and with an older build. That path keeps the vacancy within 4.5 Å of the guest. r²SCAN relaxed the atoms to 0.005 eV/Å without strain, and to 0.01 at each strain of the series. The saddle, to twice those forces, came from a minimum-mode search that tested its curvature and order once but not its ends, and was mostly followed by relaxations across that mode and our own Newton steps along it. HSE06 and PBEsol each moved the atoms again, without strain. Each method has its own lattice and elastic constants, and its cutoff's middle is 570 eV in r²SCAN, 510 eV in HSE06 and 510 eV in PBEsol. Each relaxed cell was searched for lower electronic states. A strained one starts from the unstrained structure and magnetic order, so another form may come lower under strain. Dipoles come from the stress less the perfect supercell's, averaged over the defect's own symmetry. Charged formation energies have Kumagai and Oba's correction, with r²SCAN's static permittivity and its slope in the strain. Their dipoles take the band edge's own slope, in place of the program's estimated offset. A barrier is a plain difference of energies.", "known_error": "This kind missed its check against measurements. The main methods missed five measured migration volumes, all small, by 93% of their mean size on average. Only one was in a host with a gap, germanium, where r²SCAN has the right sign but over twice the size. No saddle's anisotropy was checked. A migration volume can depend on the supercell's size, mostly in oxides and Ge. In r²SCAN a larger supercell changed 13 of 77 migration volumes by over 10% and 0.5 Å³, with a median of 19% among those. Ten of them were among the 32 in oxides, and two among the five in Ge.", "definitions": "Strain and stress are positive in tension. The conventional cell's a lies along x and its b in the plane of x and y, and tensors are listed as xx, yy, zz, yz, xz and xy. The elastic dipole is minus the formation energy's slope in the strain, with the atoms' chemical potentials fixed. The relaxation volume is that energy's slope in the pressure, where 1 Å³ is 6.24 meV/GPa. It's the crystal's change of volume at a fixed number of sites. An atom's listed neighbours are only its nearest, and may leave out bonds that are over about a tenth longer. So these volumes and the series leave out the new site that a vacancy's atom may take elsewhere, which its formation volume and enthalpy would include. A charged defect's values depend on where its electrons go, and have the Fermi level tied to the valence band's top unless they name the conduction band. Where a strain splits either edge, dipoles and slopes take its mean. The barrier is the saddle's energy over the lowest form's, which needn't lie beside it, and leaves out the defect's formation. The migration dipole is the saddle's less the mean over the lowest form's orientations, and a positive migration volume means that pressure raises the barrier. Under biaxial strain the crystal is a film on the named plane with a free face, and under uniaxial stress a bar along the named direction with free sides, both by linear elasticity. Slopes are for the printed orientation under each equivalent plane or direction. The series takes at each sign the one that lowers the energy most, as if the defect could turn, and does so for the form and the saddle separately, so it gives the easiest copy of this hop, which needn't be enough for long-range travel. The barrier's slopes hold only while a strain splits the lowest form's orientations by less than kT.", "notes": ["Another saddle on the path lay within 0.15 eV of this one, and could become the highest under strain.", "This charge needn't be the stable one at a given Fermi level."], "host_crystal": {"space_group": "Ia-3", "a_b_c_Å": {"r²SCAN": [10.157, 10.157, 10.157], "HSE06": [10.139, 10.139, 10.139], "PBEsol": [10.161, 10.161, 10.161]}, "volume_per_atom_Å3": {"r²SCAN": 13.1, "HSE06": 13.03, "PBEsol": 13.11}, "bulk_modulus_GPa": {"r²SCAN": 169, "HSE06": 171, "PBEsol": 159}, "elastic_constants_in_r²SCAN_GPa": {"C11": 254, "C12": 127, "C44": 65}, "band_gap_eV": {"r²SCAN": 1.67, "HSE06": 2.64, "PBEsol": 1.04}, "gap_under_pressure_meV_per_GPa": {"r²SCAN": 33.7, "HSE06": 37.1, "PBEsol": 33.1}}, "lowest_form": {"charge": 2, "net_spin_μB": 0, "structure_in_r²SCAN": {"point_group_within_0.1_Å": "2", "in_words": "One S lies between the sites, with 1 In at 2.33 Å and 2 In at 2.78 Å. A site of O, which in the perfect crystal has 4 neighbours at a mean 2.19 Å, is empty, with 4 In at 2.30 to 2.47 Å from its middle. A site of O, which in the perfect crystal has 4 neighbours at a mean 2.19 Å, is empty, with 4 In at 2.30 to 2.46 Å from its middle. The host's other largest moves are In by 0.43 Å.", "nearest_atoms_Å": ["S 0.24 0.00 0.00", "In 1.33 -2.56 -0.10", "In 1.32 2.55 0.10", "In -2.09 0.00 0.00", "In -1.38 2.62 -2.25", "In -1.38 -2.62 2.25", "In 1.35 -0.23 2.60", "In 1.35 0.23 -2.60"]}, "Bader_charges_and_volumes_in_r²SCAN": "S -1.08 e and 25.4 Å³; the perfect host's In +1.96 e and 12.3 Å³; the perfect host's O -1.30 e and 13.6 Å³", "elastic_dipole_eV": {"r²SCAN": [20.4, 8.7, 7.7, 4.2, 0.0, 0.0], "HSE06": [20.2, 8.4, 7.5, 4.4, 0.0, 0.0], "PBEsol": [18.9, 8.1, 7.1, 3.7, 0.0, 0.0]}, "relaxation_volume_Å3": {"r²SCAN": 11.7, "HSE06": 11.3, "PBEsol": 11.4}, "relaxation_volume_with_the_Fermi_level_at_the_conduction_band_Å3": {"r²SCAN": 22.5, "HSE06": 23.2, "PBEsol": 22.0}}, "saddle": {"charge": 2, "net_spin_μB": 0, "structure_in_r²SCAN": {"point_group_within_0.1_Å": "1", "in_words": "One S has 4 In at 2.36 to 2.45 Å and 1 O at 2.78 Å, and lies 0.33 Å from a site of O, which in the perfect crystal has 4 neighbours at a mean 2.19 Å. One O lies between the sites, with 2 In at 1.98 to 2.02 Å. A site of O, which in the perfect crystal has 4 neighbours at a mean 2.19 Å, is empty, with 4 In at 2.25 to 2.38 Å from its middle. A site of O, which in the perfect crystal has 4 neighbours at a mean 2.19 Å, is empty, with 4 In at 2.22 to 2.44 Å from its middle. The host's other largest moves are In by 0.31 Å.", "nearest_atoms_Å": ["O -0.39 -1.03 0.45", "S 1.79 2.26 -1.17", "In 0.56 0.69 0.20", "In -2.26 -1.77 0.65", "In 0.92 -2.00 -1.95", "In 0.15 -2.08 3.09", "In -0.13 3.25 -2.12", "In -2.21 0.66 3.19", "In -2.26 0.71 -2.00", "In 3.19 2.88 0.73", "In 3.19 0.46 -2.03", "O 1.59 4.32 -3.03"]}, "Bader_charges_and_volumes_in_r²SCAN": "S -0.95 e and 21.6 Å³; O -1.29 e and 16.6 Å³", "elastic_dipole_eV": {"r²SCAN": [23.4, 21.3, 18.8, -4.3, 1.3, -5.0], "HSE06": [23.8, 21.7, 19.4, -4.3, 0.7, -5.4], "PBEsol": [21.8, 19.7, 17.4, -3.8, 1.1, -4.7]}, "relaxation_volume_Å3": {"r²SCAN": 20.1, "HSE06": 20.3, "PBEsol": 19.8}, "relaxation_volume_with_the_Fermi_level_at_the_conduction_band_Å3": {"r²SCAN": 30.9, "HSE06": 32.1, "PBEsol": 30.4}}, "hop": {"largest_moves_between_its_ends": "O by (0.0, -0.4, -2.4) Å", "barrier_eV": {"r²SCAN": 2.47, "HSE06": 2.42, "PBEsol": 2.24}, "migration_dipole_eV": {"r²SCAN": [11.1, 9.0, 6.5, -4.3, 1.3, -5.0], "HSE06": [11.8, 9.7, 7.4, -4.3, 0.7, -5.4], "PBEsol": [10.4, 8.4, 6.0, -3.8, 1.1, -4.7]}, "migration_volume_Å3": {"r²SCAN": 8.4, "HSE06": 9.0, "PBEsol": 8.3}, "slopes_of_the_barrier": {"meV_per_%_of_biaxial_strain": {"(0 0 1)": {"r²SCAN": -136, "HSE06": -142, "PBEsol": -127}, "(0 1 0)": {"r²SCAN": -86, "HSE06": -97, "PBEsol": -81}, "(1 0 0)": {"r²SCAN": -45, "HSE06": -55, "PBEsol": -40}}, "meV_per_%_of_strain_under_uniaxial_stress": {"[1 1 0]": {"r²SCAN": 20, "HSE06": 24, "PBEsol": 20}, "[1 -1 0]": {"r²SCAN": -113, "HSE06": -120, "PBEsol": -106}, "[1 0 -1]": {"r²SCAN": -12, "HSE06": -23, "PBEsol": -12}, "[1 0 1]": {"r²SCAN": -46, "HSE06": -42, "PBEsol": -42}, "[0 1 -1]": {"r²SCAN": -72, "HSE06": -75, "PBEsol": -64}, "[0 1 1]": {"r²SCAN": 42, "HSE06": 38, "PBEsol": 37}}}, "classical_rates_with_an_assumed_prefactor_of_1e13_per_s": {"at_400_°C": {"log10_of_hops_per_s": {"r²SCAN": -5.5, "HSE06": -5.1, "PBEsol": -3.8}, "factor_at_1_GPa_of_pressure": {"r²SCAN": 0.4, "HSE06": 0.38, "PBEsol": 0.41}, "range_of_the_methods_in_decades": 1.7}}}, "agreement_of_the_methods": "Each of the defect's volumes and slopes has 3 methods. Of the 14 that aren't close to zero, they agree on every sign, and their range is a median 11% of the largest size.", "series_in_r²SCAN": {"hydrostatic_pressure": {"volume_change_%": [-1.5, 0.0, 1.5], "pressure_GPa": [2.63, 0.0, -2.44], "lowest_form": {"mean_distance_from_S_to_its_1_nearest_In_Å": [2.321, 2.33, 2.339], "mean_distance_from_an_empty_site_of_O_to_its_neighbours_Å": [2.355, 2.37, 2.385]}, "saddle": {"mean_distance_from_S_to_its_4_nearest_In_Å": [2.408, 2.417, 2.427], "mean_distance_from_an_empty_site_of_O_to_its_neighbours_less_any_that_has_left_its_site_Å": [2.32, 2.338, 2.356]}, "barrier_eV": [2.603, 2.472, 2.337]}, "biaxial_strain_on_(0 0 1)_unless_another_is_named": {"strain_%": [-2.0, -1.0, 0.0, 1.0, 2.0], "stress_GPa": [-5.35, -2.6, 0.0, 2.47, 4.81], "volume_change_per_unit_strain": 1.0, "lowest_form": {"plane": ["(1 0 0)", "(1 0 0)", null, "(0 0 1)", "(0 0 1)"], "mean_distance_from_S_to_its_1_nearest_In_Å": [2.33, 2.33, 2.33, 2.34, 2.349], "mean_distance_from_an_empty_site_of_O_to_its_neighbours_Å": [2.356, 2.363, 2.37, 2.38, 2.391]}, "saddle": {"plane": ["(1 0 0)", "(1 0 0)", null, "(0 0 1)", "(0 0 1)"], "mean_distance_from_S_to_its_4_nearest_In_Å": [2.409, 2.413, 2.417, 2.425, 2.434], "mean_distance_from_an_empty_site_of_O_to_its_neighbours_less_any_that_has_left_its_site_Å": [2.313, 2.325, 2.338, 2.347, 2.357]}, "barrier_eV": [2.86, 2.673, 2.472, 2.422, 2.363]}, "uniaxial_stress_along_[1 1 0]_unless_another_is_named": {"strain_%": [-1.0, 0.0, 1.0], "stress_GPa": [-1.76, 0.0, 1.7], "volume_change_per_unit_strain": 0.34, "lowest_form": {"direction": ["[0 1 -1]", null, "[1 1 0]"], "mean_distance_from_S_to_its_1_nearest_In_Å": [2.332, 2.33, 2.334], "mean_distance_from_an_empty_site_of_O_to_its_neighbours_Å": [2.367, 2.37, 2.373]}, "saddle": {"direction": ["[0 1 1]", null, "[1 -1 0]"], "mean_distance_from_S_to_its_4_nearest_In_Å": [2.416, 2.417, 2.423], "mean_distance_from_an_empty_site_of_O_to_its_neighbours_less_any_that_has_left_its_site_Å": [2.333, 2.338, 2.344]}, "barrier_eV": [2.54, 2.472, 2.389]}}, "run_times": ["r²SCAN relaxation and search for lower states of the perfect supercell, in the DFT code (160 atoms): 91 s on 16 vCPUs (AMD EPYC).", "r²SCAN relaxation and search for lower states, in the DFT code (159 atoms): 109 s on 16 vCPUs (AMD EPYC).", "r²SCAN relaxations and searches for lower states under strain of the perfect supercell, in the DFT code, 7 runs (160 atoms): 135 to 267 s each on 16 vCPUs (AMD EPYC).", "r²SCAN relaxations and searches for lower states under strain, in the DFT code (159 atoms): 686 s on 16 vCPUs (AMD EPYC).", "r²SCAN saddle search and search for lower states, in the DFT code (159 atoms): 400 s on 16 vCPUs (AMD EPYC).", "r²SCAN saddle searches and searches for lower states under strain, in the DFT code (159 atoms): 710 s on 16 vCPUs (AMD EPYC).", "HSE06 relaxation and search for lower states of the perfect supercell, in the DFT code (160 atoms): 33 s on one H200.", "HSE06 relaxation and search for lower states, in the DFT code (159 atoms): 33 s on one H100.", "HSE06 saddle search and search for lower states, in the DFT code (159 atoms): 51 s on one H100.", "PBEsol relaxation and search for lower states of the perfect supercell, in the DFT code (160 atoms): 94 s on 8 vCPUs (AMD EPYC).", "PBEsol relaxation and search for lower states, in the DFT code (159 atoms): 217 s on 8 vCPUs (Intel Xeon).", "PBEsol saddle search and search for lower states, in the DFT code (159 atoms): 140 s on 8 vCPUs (Intel Xeon)."]}